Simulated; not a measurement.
{"formula": "AgCd2AlS4", "space_group": "I-42m", "property": "point defect", "of": {"defect": "Ag on Cd's site"}, "method": {"name": "r²SCAN supercell at one k-point, searched from several starting structures in PBEsol, corrected for its size, and set against HSE06's band edges", "program": "VASP 6.6.1, with our DFT code for the band edges and the permittivity, and pydefect 0.10.1 for the correction"}, "notes": ["Charges from +1 to −3 were calculated, in a supercell of 48 atoms whose images lie 10.7 Å apart. There, at one mean-value k-point, away from Γ, VASP relaxed 17 defect structures with PBEsol, and then, with r²SCAN, the best at each charge that the defect held. A relaxation stops, often at its first step in the second functional, once it is predicted to gain under 4 meV more in the first or 8 meV in the second, and that gain is counted. One that runs out of steps may have up to 50 meV left. The size correction (after Kumagai and Oba) uses a static permittivity of 8.3 to 8.6 by axis.", "Where Ag has a partly filled d or f shell, its levels are less sure, since r²SCAN misplaces such a shell.", "The remaining notes are on the crystal's structure and ground state.", "r²SCAN puts Cu's and Ag's filled d levels too high, so such a compound's gap is typically 0.6 to 1.1 eV too narrow, and can close."], "caution": "Some of these results are doubtful; see the notes after them.", "values": {"host_band_gap_eV": 2.47, "stable_charges": [0, -1], "further_charges_may_be_stable": true, "transition_levels": [{"charges": "0/-1", "above_valence_band_eV": null, "below_conduction_band_eV": null}], "formation_energy_with_fermi_level_at_valence_band_top_eV": {"0": null, "-1": 1.57}, "formation_energy_with_fermi_level_in_mid_gap_eV": 0.33, "growth_for_these_energies": {"favours_the_defect": "most", "chemical_potentials_from_elements_at_0_K_eV": {"Ag": -0.17, "Cd": -1.58}, "in_equilibrium_with": ["solid CdS from the Materials Project", "solid AgS₂ (structure by analogy)", "solid Ag₂S from the Materials Project"]}, "opposite_growth": {"chemical_potentials_from_elements_at_0_K_eV": {"Ag": 0.0, "Cd": -0.83}, "in_equilibrium_with": ["elemental Ag", "solid AgAlS₂ from the Materials Project", "solid CdAl₂S₄ from the Materials Project"], "adds_to_formation_energy_eV": 0.59}}, "structure": {"cell": {"a": 5.818, "c": 10.997}, "sites": [["Ag", "2a", 0, 0, 0], ["Cd", "4d", 0, 0.5, 0.25], ["Al", "2b", 0, 0, 0.5], ["S", "8i", 0.2271, 0.2271, 0.3843]], "relaxed_in": "r²SCAN", "starting_structure": "a calculated one, made by putting other elements into a structure from the Materials Project or the Crystallography Open Database and relaxing it with the learned potential PET-OMat"}, "ground_state": {"method": "r²SCAN", "program": "our DFT code", "energy_above_hull_meV_per_atom": 0, "magnetic_order": "none"}, "notes_on_the_results": {"notes": ["Aligned by the mean electrostatic potential, HSE06's valence-band top lies 0.52 eV below r²SCAN's, and its conduction-band bottom 0.17 eV above r²SCAN's, whose gap is 1.79 eV with the supercell's settings. Unless it is said below, a deep level stays put while those edges move, so its depth changes by that edge's shift.", "The level (0/−1) isn't settled: at a charge of 0, the search for a trapped hole found only one that has at most a quarter of its orbital on any one atom, and whose depth this method can't give. Such a carrier can still be a small polaron that one atom shares with its neighbours. By r²SCAN or r²SCAN+rVV10, with the self-interaction taken out, most that we examined had over two thirds of their orbital on seven atoms. It isn't known whether the defect can turn positive.", "At a charge of −1, it has 4 S at 2.55 Å, where Cd had 4 S at 2.54 Å.", "These further numbers aren't settled. A state at a charge of 0 isn't counted, since a carrier might trap itself more deeply. If it is counted, then by r²SCAN's own states, at +1, 0 and −1, (0/−1) lies 0.91 eV above the valence-band top. At a charge of 0 the search for a trapped hole found one that is bound by 0.81 eV, but only 22% of it lies on its leading atom. The distortion that traps the hole costs 0.18 eV, so that its light would peak at 1.48 eV.", "These numbers aren't settled, and are only for information. With the Fermi level at the valence-band top, the formation energy came out at 1.32 eV or less at a charge of 0. A bound isn't a run's energy, but that of the next charge with a weakly bound carrier added.", "With the Fermi level less than 0.90 eV below the conduction-band bottom its energy is below zero, so it would form until it had pushed the Fermi level back.", "Only the nearest neighbours are listed, so longer bonds may be left out. HSE06 often makes so wide a gap too narrow, by a few tenths of an eV or, in the widest, by over 2 eV, so levels may lie further from one edge or both than is given, and one just inside the true gap may be missed. The edges' error also passes into the formation energies of charged states, and of those with a shallow or localised carrier."], "on_the_method": {"known_error": "This sort of defect wasn't checked systematically, but donors' levels deeper than 0.1 eV were 0.4 eV from measured ones on average, and anion vacancies' 0.6 eV; formation energies were 0.5 eV off for Schottky and Frenkel pairs, nearly all in halides, and a like calculation of neutral oxygen vacancies was 0.8 eV off."}}, "run_times": {"this_property": ["Our DFT code, r²SCAN single point (8 atoms, 75 k-points): 7 s on 4 vCPUs (AMD EPYC).", "Our DFT code, HSE06 single point with band energies (8 atoms, 75 k-points, bands at 2 k-points): 58 s on 16 vCPUs (AMD EPYC).", "Our DFT code, r²SCAN single point with band energies (8 atoms, 5×5×5 k-mesh, bands at 4 k-points): 8 s on 4 vCPUs (AMD EPYC).", "Our DFT code, r²SCAN DFPT Γ-point phonons, permittivity and Born charges with their ground state (8 atoms, 75 k-points, further k-points of its own for the field's response): 75 s on 4 vCPUs (Intel Xeon 6975P-C).", "pydefect, finite-size charge corrections, 26 runs: 2 to 3 s each on 4 vCPUs (AMD EPYC), summing to 53 s.", "Its runs, timed or not, include those on the perfect crystal, and any on an element, but not those behind its hull of competing phases."]}}